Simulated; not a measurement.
{"formula": "Fe2Ni6Ir", "space_group": "C2/m", "property": "Bader charges", "method": {"name": "r²SCAN, with Bader's analysis of the density", "program": "our DFT code", "known_error": "In our tests on over 100 crystals, our DFT code's and VASP's mean charges of an element differed by 0.01 e in the median, and by about 0.3 e at most, in perchlorates, where our DFT code's match a calculation with all the electrons."}, "notes": ["Sites are numbered by element in the order of the structure's list, and are given only where an element's atoms differ by 0.05 e or more.", "A Bader charge is not an oxidation state: in a salt it's usually smaller, and in an alloy it also counts how the atoms share the space.", "Our own script averages the atoms' charges, and gives any maximum of the density on a bond between two like atoms of a non-metal or metalloid to those atoms.", "Electrons between the atoms, as in an electride, count as an atom's unless the density has a maximum there.", "The values leave out spin–orbit coupling.", "The remaining notes are on the crystal's structure and ground state.", "r²SCAN puts the magnetic metals Cr, Fe and Co too low in energy beside many of their compounds, so one that has been made can seem unstable, most of all where that element is among its competing phases.", "r²SCAN can give a metal moments that are too large, or that the real one lacks, and can choose the wrong order."], "values": {"mean_charges_e": {"Fe": 0.55, "Ni": -0.05, "Ir": -0.78}, "charges_of_unlike_sites_e": {"Ni1": -0.09, "Ni2": -0.08, "Ni3": 0.01}, "mean_basin_volumes_Å3": {"Fe": 10.1, "Ni": 10.9, "Ir": 16.6}}, "structure": {"cell": {"a": 10.741, "b": 3.547, "c": 5.653, "beta": 108.43}, "sites": [["Fe", "4i", 0.4396, 0, 0.6627], ["Ni", "4i", 0.1122, 0, 0.6637], ["Ni", "4i", 0.2247, 0, 0.3341], ["Ni", "4i", 0.3286, 0, 0.9967], ["Ir", "2a", 0, 0, 0]], "relaxed_in": "r²SCAN", "starting_structure": "a calculated one from the Alexandria database"}, "ground_state": {"method": "r²SCAN", "program": "our DFT code", "energy_above_hull_meV_per_atom": 53, "magnetic_order": "ferromagnetic"}, "run_times": {"this_property": ["Our DFT code, r²SCAN single point with Bader charges (9 atoms, 972 k-points, spin-polarised): 71 s on 16 vCPUs (AMD EPYC)."]}}